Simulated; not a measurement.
{"formula": "BaSb2B2O7", "space_group": "R32", "property": "point defect", "of": {"defect": "Sn on Sb's site"}, "method": {"name": "r²SCAN supercell at one k-point, searched from several starting structures in PBEsol, relaxed in VASP, given its energies by single points in our DFT code, corrected for its size, and set against HSE06's band edges", "program": "VASP 6.6.1 for the supercells' structures, with our DFT code for their energies, our DFT code for the band edges and the permittivity, and pydefect 0.10.1 for the correction", "known_error": "Twenty donors' levels were 0.15 eV from measured ones on average, but the seven deeper than 0.1 eV were 0.4 off and the worst 1.4, and localised holes were up to 0.8 eV too deep; formation energies were 0.5 eV off for Schottky and Frenkel pairs, nearly all in halides, and a like calculation of neutral oxygen vacancies was 0.8 eV off. All those tests but the oxygen vacancies' had VASP's energies for the supercells, and not our DFT code's. The cells weren't relaxed again in our DFT code, which would usually change the energies only slightly."}, "notes": ["Charges from +1 to −1 were calculated, in a supercell of 72 atoms whose images lie 10.2 Å apart. There, at one mean-value k-point, away from Γ, VASP relaxed eight defect structures with PBEsol, and then, with r²SCAN, the best at each charge that the defect held. A relaxation stops, often at its first step in the second functional, once it is predicted to gain under 4 meV more in the first or 8 meV in the second, and that gain is counted. One that runs out of steps may have up to 50 meV left. The size correction (after Kumagai and Oba) uses a static permittivity of 12.1 to 14.1 by axis.", "The remaining notes are on the crystal's structure and ground state.", "The gap in r²SCAN is typically 20 to 30% too narrow, by our tests."], "caution": "Some of these results are doubtful; see the notes after them.", "values": {"host_band_gap_eV": 3.59, "stable_charges": [1, 0, -1], "transition_levels": [{"charges": "+1/0", "above_valence_band_eV": null, "below_conduction_band_eV": null}, {"charges": "0/-1", "above_valence_band_eV": 1.49, "below_conduction_band_eV": 2.1, "kind": "hole localised at the defect"}], "formation_energy_with_fermi_level_at_valence_band_top_eV": {"+1": 1.06, "0": 1.97, "-1": 3.46}, "formation_energy_with_fermi_level_in_mid_gap_eV": 1.67, "growth_for_these_energies": {"favours_the_defect": "most", "chemical_potentials_from_elements_at_0_K_eV": {"Sn": -1.08, "Sb": 0.0}, "in_equilibrium_with": ["the phases into which the crystal would decompose, in its place", "elemental Sb", "solid Sb₂O₃ from the Materials Project", "solid BaB₄O₇ from the Materials Project", "solid BaSbO(BO₃) (structure by analogy)", "solid BaSn(BO₃)₂ from our own calculations"]}, "unpaired_electrons": {"+1": 0, "0": 1, "-1": 0}}, "structure": {"cell": {"a": 5.102, "c": 22.035}, "sites": [["Ba", "3a", 0, 0, 0], ["Sb", "6c", 0, 0, 0.209], ["B", "6c", 0, 0, 0.4337], ["O", "3b", 0, 0, 0.5], ["O", "18f", 0.0282, 0.5672, 0.0749]], "relaxed_in": "r²SCAN", "starting_structure": "a calculated one, made by putting other elements into a structure from the Materials Project or the Crystallography Open Database and relaxing it with the learned potential PET-OMat"}, "ground_state": {"method": "r²SCAN", "program": "our DFT code", "energy_above_hull_meV_per_atom": 8, "magnetic_order": "none"}, "notes_on_the_results": {"notes": ["Aligned by the mean electrostatic potential, HSE06's valence-band top lies 0.48 eV below r²SCAN's, and its conduction-band bottom 0.18 eV above r²SCAN's, whose gap is 2.93 eV with the supercell's settings. These values leave out spin–orbit coupling, which hardly changes the ground state's gap. Unless it is said below, a deep level stays put while those edges move, so its depth changes by that edge's shift.", "The formation energies and levels are from single points in our DFT code with r²SCAN, at the same k-point, on the structures that VASP relaxed: the perfect cell's and the defect's at charges of +1, 0 and −1, and also as the trapped hole distorts it. The elements' energies are our DFT code's too, as the chemical potentials are. The structures, the spins, the orbitals that decide which states count and the relaxation that follows a capture are VASP's. So are r²SCAN's own gap and band edges above, and the energy by which the perfect crystal traps a carrier, which therefore compares only roughly with the energies here.", "The level (+1/0) isn't settled, since if the localised hole comes out too deep, it comes out too near the valence band. The crossing (+1/−1) doesn't depend on that, and lies 1.20 eV above the valence-band top. At the level (0/−1) the hole is localised on a single Sn (one with 3 O neighbours). Its energy is taken from the orbital that it empties, in the distorted cell with that orbital filled, since r²SCAN would spread it out, and moves with the valence-band top from r²SCAN to HSE06. In our tests holes that spread this far over their neighbours came out 0.2 to 0.3 eV too deep in a cell of the usual size.", "At a charge of −1, it has 3 O at 2.04 Å, where Sb had 3 O at 1.95 Å. At a charge of +1, it has 4 O at 1.93 to 2.12 Å, where Sb had 3 O at 1.95 Å, and lies 0.5 Å off the site. At a charge of 0 the defect has the localised hole. 42% of its orbital is on one Sn, with 31% in all on three O nearby. The Sn's 3 bonds to O, of 2.04 Å, shorten by 0.05 Å. The Sn moves 0.19 Å relative to those neighbours.", "These energies put the crystal 8 meV per atom above its competing phases of other formulas, which is within the functional's error, so it is taken as level with them, which narrows the chemical potentials' range or fixes them.", "The following capture's numbers are only for information, and aren't settled, since the carrier is loosely trapped, and in GaN such a one's emission came out 0.8 eV too low. At a charge of 0 the defect can capture an electron from the conduction-band bottom, which frees 2.10 eV. The atoms then move, by 4.8 amu^½ Å in mass-weighted distance, and give 0.87 eV to phonons, so the emission peaks at 1.22 eV. Of that relaxation, 0.35 eV is the correction for the cell's size, mostly for the ions' polarisation beyond it. The motion and its forces are only those within the cell. By the forces that set off that motion, the phonons' mean energy is 60 meV, and so the Huang–Rhys factor is 15. That makes the band 0.54 eV wide at half its height in the cold, and 0.59 eV at 300 K. The two states' parabolas cross 0.43 eV up, which is the classical barrier to capture without light. Any error in HSE06's gap passes into these energies.", "By this method a hole also traps itself in the perfect crystal, by 0.18 eV, so no more than the rest of its depth binds it to the defect.", "These numbers aren't settled, and are only for information. Counted from the valence-band top, the runs put the level (+1/0) at 0.91 eV.", "O₂ is taken as no richer than at 1000 K and 1 bar, and all else is at 0 K. With the Fermi level less than 0.12 eV below the conduction-band bottom its energy is below zero, so it would form until it had pushed the Fermi level back.", "The charge 0 is stable by only 0.29 eV, which is within this method's error, so it may not be stable at all. Only the nearest neighbours are listed, so longer bonds may be left out. HSE06 often makes so wide a gap too narrow, by a few tenths of an eV or, in the widest, by over 2 eV, so levels may lie further from one edge or both than is given, and one just inside the true gap may be missed. The edges' error also passes into the formation energies of charged states, and of those with a shallow or localised carrier."]}, "run_times": {"this_property": ["Our DFT code, r²SCAN single point (12 atoms, 64 k-points): 6 s on 4 vCPUs (AMD EPYC).", "Our DFT code, HSE06 single point with band energies (12 atoms, 64 k-points, bands at 4 k-points): 79 s on 16 vCPUs (Intel Xeon).", "Our DFT code, r²SCAN single point with band energies (12 atoms, 108 k-points, bands at 4 k-points): 10 s on 4 vCPUs (Intel Xeon).", "Our DFT code, r²SCAN DFPT Γ-point phonons, permittivity and Born charges with their ground state (12 atoms, 64 k-points, further k-points of its own for the field's response): 96 s on 4 vCPUs (Intel Xeon Platinum 8175M).", "Our DFT code, r²SCAN DFPT Γ-point phonons with their ground state (12 atoms, 196 k-points): 26 s on 16 vCPUs (Intel Xeon).", "pydefect, finite-size charge corrections, 14 runs: 2 to 6 s each on 4 vCPUs (AMD EPYC), summing to 41 s.", "Our DFT code, r²SCAN single point, 5 runs (72 atoms, 1 k-point): from 26 s (charged cell) to 52 s (spin-polarised) on 4 vCPUs (Intel Xeon), summing to 2.7 min.", "Our DFT code, r²SCAN single point with band energies (12 atoms, 108 k-points, bands at 16 k-points): 28 s on 4 vCPUs (Intel Xeon).", "Its runs, timed or not, include those on the perfect crystal, and any on an element, but not those behind its hull of competing phases."]}}